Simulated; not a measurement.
{"formula": "Pb2(BO3)Br", "space_group": "P321", "property": "point defect", "of": {"defect": "Si on B's site"}, "method": {"name": "r²SCAN supercell at one k-point, searched from several starting structures in PBEsol, corrected for its size, and set against HSE06's band edges", "program": "VASP 6.6.1, with our DFT code for the band edges and the permittivity, and pydefect 0.10.1 for the correction"}, "notes": ["Charges from +1 to −1 were calculated, in a supercell of 56 atoms whose images lie 10.0 Å apart. There, at one mean-value k-point, away from Γ, VASP relaxed eleven defect structures with PBEsol, and then, with r²SCAN, the best at each charge that the defect held. A relaxation stops, often at its first step in the second functional, once it is predicted to gain under 4 meV more in the first or 8 meV in the second, and that gain is counted. One that runs out of steps may have up to 50 meV left. The size correction (after Kumagai and Oba) uses a static permittivity of 10.9 to 14.5 by axis.", "Only the nearest neighbours are listed, so longer bonds may be left out. In such a compound of Pb, HSE06's gap may be too wide as well as too narrow, and the levels' depths err with it. The edges' error also passes into the formation energies of charged states, and of those with a shallow or localised carrier.", "The remaining notes are on the crystal's structure and ground state.", "The gap in r²SCAN is typically 20 to 30% too narrow, by our tests.", "With spin–orbit coupling a gap in r²SCAN is usually too narrow, so it needn't be nearer the real one than the gap without."], "structure": {"cell": {"a": 4.99, "c": 6.79}, "sites": [["Pb", "2d", "1/3", "2/3", 0.21], ["B", "1a", 0, 0, 0], ["O", "3e", 0.7238, 0, 0], ["Br", "1b", 0, 0, 0.5]], "relaxed_in": "r²SCAN", "starting_structure": "a calculated one from the Open Quantum Materials Database"}, "values": {"host_band_gap_eV": 4.29, "stable_charges": [1, -1], "transition_levels": [{"charges": "+1/-1", "above_valence_band_eV": 3.23, "below_conduction_band_eV": 1.06}], "formation_energy_with_fermi_level_at_valence_band_top_eV": {"+1": -0.72, "0": 2.73, "-1": 5.73}, "formation_energy_with_fermi_level_in_mid_gap_eV": 1.42, "growth_for_these_energies": {"favours_the_defect": "most", "chemical_potentials_from_elements_at_0_K_eV": {"Si": -3.48, "B": -2.49}, "in_equilibrium_with": ["elemental Pb", "solid SiO₂ from the Materials Project", "solid PbSiO₃ from the Materials Project", "solid Pb₄SiO₄Br₄ from the Materials Project"]}, "capture_of_a_carrier": {"charge_before": -1, "captures": "hole", "zero_phonon_line_eV": 3.0, "relaxation_energy_eV": 1.24, "mean_phonon_energy_meV": null, "huang_rhys_factor": null, "classical_barrier_to_nonradiative_capture_eV": null, "emission_peak_if_radiative_eV": 1.76, "emission_width_at_300_K_eV": 0.66}}, "ground_state": {"method": "r²SCAN", "program": "our DFT code", "energy_above_hull_meV_per_atom": 0, "magnetic_order": "none"}, "notes_on_the_results": {"notes": ["Aligned by the mean electrostatic potential, HSE06's valence-band top lies 0.37 eV below r²SCAN's, and its conduction-band bottom 0.21 eV above r²SCAN's, whose gap is 3.70 eV with the supercell's settings. These values leave out spin–orbit coupling, which narrows the ground state's gap by 0.37 eV. Unless it is said below, a deep level stays put while those edges move, so its depth changes by that edge's shift.", "The level (+1/−1) takes more than one electron at once (negative U), and there the charge 0 lies 0.23 eV higher.", "At a charge of +1, it has 3 O at 1.59 Å and 1 Br at 2.39 Å, where B had 3 O at 1.38 Å, and lies 0.5 Å off the site. At a charge of −1, it has 3 O at 1.63 to 1.67 Å, where B had 3 O at 1.38 Å, and lies 0.7 Å off the site, and one O atom has moved 1.2 Å off its site.", "At a charge of −1 the defect can capture a hole from the valence-band top, which frees 3.00 eV. The atoms then rearrange, by 20.6 amu^½ Å in mass-weighted distance, and give 1.24 eV to phonons, so the emission peaks at 1.76 eV. Of that relaxation, 0.26 eV is the correction for the cell's size, mostly for the ions' polarisation beyond it. The motion and its forces are only those within the cell. An atom moves by 1.5 Å or more, so that distance is too long if a like site lies nearer. By the forces that set off that motion, the phonons' mean energy is 44 meV, and so the Huang–Rhys factor is 29. That makes the band 0.55 eV wide at half its height in the cold, and 0.66 eV at 300 K. The two states' parabolas cross 0.62 eV up, which is the classical barrier to capture without light. Any error in HSE06's gap passes into these energies. This capture is at the level (0/−1), 3.00 eV above the valence-band top and 1.28 eV below the conduction-band bottom. That isn't among the levels above, since the state at a charge of 0 misses being stable by 0.23 eV where it comes nearest. In that state, with one unpaired electron and 63% of the atoms' spin on three Pb, it has 3 O at 1.61 Å and 1 Br at 2.36 Å, where B had 3 O at 1.38 Å, and lies 0.8 Å off the site. One pair of parabolas doesn't describe so long a move, so the phonons' energy, the Huang–Rhys factor and the barrier can't be trusted. The hole is taken from its band's edge, though by this method it first traps itself in this crystal, by 0.38 eV, which would lower the zero-phonon line by as much. In our tests in GaN, this method's emission peaks were 0.15 to 0.9 eV too low.", "Br₂ and O₂ are taken as no richer than at 1000 K and 1 bar, and all else is at 0 K. With the Fermi level less than 0.72 eV above the valence-band top its energy is below zero, so it would form until it had pushed the Fermi level back."], "on_the_method": {"known_error": "Twenty donors' levels were 0.15 eV from measured ones on average, but the seven deeper than 0.1 eV were 0.4 off and the worst 1.4; formation energies were 0.5 eV off for Schottky and Frenkel pairs, nearly all in halides, and a like calculation of neutral oxygen vacancies was 0.8 eV off."}}, "run_times": {"this_property": ["Our DFT code, r²SCAN single point, 2 runs (7 atoms): 6 s (100 k-points) and 17 s (288 k-points) on 4 vCPUs.", "Our DFT code, HSE06 single point with band energies (7 atoms, 36 k-points, bands at 1 k-point): 14 s on 16 vCPUs (AMD EPYC).", "Our DFT code, r²SCAN single point with band energies (7 atoms, 144 k-points, bands at 4 k-points): 11 s on 4 vCPUs (Intel Xeon).", "Our DFT code, r²SCAN DFPT Γ-point phonons, permittivity and Born charges with their ground state (7 atoms, 100 k-points, further k-points of its own for the field's response): 33 s on 16 vCPUs (Intel Xeon).", "pydefect, finite-size charge corrections, 11 runs: 2 to 4 s each on 4 vCPUs (AMD EPYC), summing to 33 s.", "Its runs, timed or not, include those on the perfect crystal, and any on an element, but not those behind its hull of competing phases."]}}